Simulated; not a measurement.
{"formula": "La5Sn2N2", "space_group": "P4/mmm", "property": "optical response and colour of a metal", "method": {"name": "r²SCAN+rVV10", "program": "dft", "known_error": "In our tests on 21 metals, its reflectance near 633 nm missed the measured one by 4 percentage points in the median, but by 19 to 28 in copper, TiN and AuAl₂, and in an earlier test by 38 in VN."}, "notes": ["The spectrum is that of independent particles, without local fields or spin–orbit coupling. The free electrons' damping isn't calculated, but taken as 0.1 eV. The transitions between bands are smeared by 0.1 eV, and their lifetimes, which would smooth peaks and dips, are left out.", "A reflectance is a flat surface's at normal incidence, and the colour is that of its mirror reflection in daylight. They and ε are means over polarisations. The film is free-standing and has that mean ε, and the sunlight is AM1.5G. The sphere is far smaller than the wavelength, and a value for a range is a mean over photon energy. The dip is the lowest clear local minimum from 390 to 750 nm, and its place is only rough.", "r²SCAN+rVV10 misplaces the f levels of La, so the transitions from or to them are unreliable.", "The lowest plasmon is taken as the first energy at which ε₁ rises through zero with an ε₂ under 2, or under 5 if that zero is sharp. The strongest peak of energy loss can lie far higher. Over 8 eV ε₁ often grazes zero, so the plasmon can be many eV wide, and another zero could have counted. Its energy hasn't been tested against measurement."], "structure": {"cell": {"a": 5, "c": 10.038}, "sites": [["La", "1a", 0, 0, 0], ["La", "4i", 0, 0.5, 0.2834], ["Sn", "1c", 0.5, 0.5, 0], ["Sn", "1d", 0.5, 0.5, 0.5], ["N", "2g", 0, 0, 0.2394]], "relaxed_in": "r²SCAN+rVV10", "starting_structure": "a calculated one from the Alexandria database"}, "values": {"unscreened_plasma_energy_of_free_electrons_eV": 2.17, "least_unscreened_plasma_energy_over_polarisations_eV": 1.43, "polarisation_of_plasmon_and_onset": "across c", "lowest_plasmon_eV": 11.37, "interband_onset_eV": null, "reflectance_percent": {"450 nm": 42, "550 nm": 44, "633 nm": 42, "650 nm": 42}, "permittivity_at_633_nm": {"ε1": 9.8, "ε2": 14}, "dip_in_reflectance": {"wavelength_nm": 480, "reflectance_percent": 40}, "interband_ε2": {"0.5 eV": 14, "0.75 eV": 11, "1 eV": 9.3, "1.25 eV": 8.0, "1.5 eV": 11, "2 eV": 14, "3 eV": 13, "5 eV": 7.1}, "colour_CIELAB": {"L*": 71, "a*": 0, "b*": 1, "C*": 1}, "sunlight_absorbed_by_an_opaque_piece_percent": 59, "daylight_through_a_10_nm_film_percent": 30, "width_of_hyperbolic_range_eV": 0.0, "absorption_of_a_small_sphere_in_water_um2_per_um3": {"400 to 700 nm": 13, "700 to 1350 nm": 5.0}, "mean_interband_ε2_from_800_to_2500_nm": 10}, "ground_state": {"method": "r²SCAN+rVV10", "program": "dft", "energy_above_hull_meV_per_atom": 43, "magnetic_order": "none"}, "notes_on_the_results": {"notes": ["The free electrons' plasma energy is 2.17 eV (2.5 across c and 1.4 along c). The plasmon is given for light polarised across c, where the crystal conducts best. That polarisation's ε₁ first rises through zero at 0.69 eV, but with an ε₂ of 15 that is too damped to count as a plasmon. The lowest zero that is sharp, or has little loss, is the plasmon at 11.37 eV.", "Up to 8 eV, the mean ε₂ of the transitions between bands has a local peak of 15 at 2.2 eV. For light polarised across c, the ε₂ of the transitions between bands is already over 1 at 0.3 eV, the lowest energy that is looked at, so no onset is given. A clear window, in which it stays under 1 just above the plasmon, is looked for only where the plasmon lies under 5 eV.", "At 633 nm, depending on the polarisation, it reflects 39% across c and 48% along c, a contrast of 9 points.", "The absorption of a small sphere of it in water has no strong, clear peak between 0.5 and 5 eV, but rises to 73 μm² per μm³ by 5 eV. The sphere's plasmon needs ε₁ near −3.5 and a small ε₂.", "From 3.48 eV to 4.85 eV, ε₁ is negative for one polarisation and positive for another, and that is the widest of several such stretches. But to count as hyperbolic it has to be larger in size than ε₂ in both, and no such range is 0.05 eV wide. Within that stretch it comes nearest at 4.64 eV, where ε is 2.0 + 7.5i across c and −2.6 + 6.1i along c."]}, "run_times": {"this_property": ["r²SCAN+rVV10 single point with independent-particle optics (9 atoms, 216 k-points, 179 bands, k·p interpolation between the k-points): 1.7 min on 4 vCPUs (AMD EPYC)."]}}